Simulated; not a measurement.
{"formula": "C19H15NO5", "space_group": "P-1", "property": "effective masses", "method": {"name": "r²SCAN+rVV10 without spin–orbit coupling or phonons, as the bare bands' conductivity masses, averaged over each edge's carriers at 300 K", "program": "The DFT code and BoltzTraP2 26.3.1"}, "notes": ["A carrier's mass is the harmonic mean over directions.", "The distance to the next band is the least at one k-point, among the states within 0.1 eV of the edge.", "A density-of-states mass gives the effective density of states at 300 K, and can lie under the conductivity mass where a band isn't parabolic.", "Values are capped at 50 mₑ. A heavier mass is only rough, and the interpolation's noise can make it far too light.", "Coordinates of k are in the reciprocal axes of the conventional cell.", "The remaining notes are on the crystal's structure and ground state.", "In a crystal of molecules, the gap in r²SCAN+rVV10 was typically 35 to 45% narrower than by G₀W₀ in our tests."], "structure": {"cell": {"a": 8.243, "b": 8.977, "c": 10.557, "alpha": 99.52, "beta": 92.35, "gamma": 102.02}, "sites": [["C", "2i", -0.0038, 0.391, 0.1449], ["C", "2i", 0.0544, 0.0785, 0.7069], ["C", "2i", 0.0686, 0.0532, 0.833], ["C", "2i", 0.1672, 0.1968, 0.6674], ["C", "2i", 0.1939, 0.1466, 0.9206], ["C", "2i", 0.2044, 0.7141, 0.5062], ["C", "2i", 0.2132, 0.5611, 0.4718], ["C", "2i", 0.2816, 0.5867, 0.8445], ["C", "2i", 0.2935, 0.2873, 0.7558], ["C", "2i", 0.3086, 0.2643, 0.8822], ["C", "2i", 0.3213, 0.8283, 0.4638], ["C", "2i", 0.3364, 0.909, 0.1305], ["C", "2i", 0.3334, 0.3537, 0.3526], ["C", "2i", 0.3372, 0.5186, 0.3959], ["C", "2i", 0.4158, 0.5574, 0.7558], ["C", "2i", 0.4484, 0.7904, 0.3924], ["C", "2i", 0.458, 0.635, 0.3587], ["C", "2i", 0.4646, 0.322, 0.2717], ["C", "2i", 0.48, 0.164, 0.2159], ["H", "2i", 0.0192, 0.0407, 0.1385], ["H", "2i", 0.0453, 0.9951, 0.3594], ["H", "2i", 0.0529, 0.6958, 0.9401], ["H", "2i", 0.0632, 0.4971, 0.1166], ["H", "2i", 0.0757, 0.3476, 0.2078], ["H", "2i", 0.1082, 0.7458, 0.5654], ["H", "2i", 0.1246, 0.4691, 0.502], ["H", "2i", 0.1607, 0.2185, 0.5694], ["H", "2i", 0.2058, 0.1271, 1.0187], ["H", "2i", 0.2309, 0.8306, 0.159], ["H", "2i", 0.312, 0.9484, 0.4855], ["H", "2i", 0.3229, 0.9126, 0.028], ["H", "2i", 0.4099, 0.3355, 0.9482], ["H", "2i", 0.4518, 0.8747, 0.1516], ["H", "2i", 0.4619, 0.1204, 0.6398], ["O", "2i", 0.1383, 0.5761, 0.7791], ["O", "2i", 0.2232, 0.2527, 0.3835], ["O", "2i", 0.3068, 0.6091, 0.9605], ["O", "2i", 0.336, 0.0599, 0.2035], ["O", "2i", 0.3901, 0.8669, 0.8193], ["N", "2i", 0.416, 0.4068, 0.7148]], "relaxed_in": "r²SCAN+rVV10", "starting_structure": "a measured one from the Crystallography Open Database"}, "values": {"electron_mass_mₑ": "over 50", "electron_masses_by_direction_mₑ": {"at 8° from [110]": "over 50", "at 7° from [1−1−1]": "over 50", "at 11° from [101]": "over 50"}, "electron_density_of_states_mass_mₑ": 18, "effective_density_of_conduction_states_at_300_K_per_cm3": 2e+21, "conduction_bottom_at": "near k = (0.25, 0.24, −0.56)", "distance_to_the_next_conduction_band_eV": 0.06, "hole_mass_mₑ": 20, "hole_masses_by_direction_mₑ": {"at 25° from [111]": 12, "at 5° from [10−1]": 18, "at 10° from [1−11]": "over 50"}, "hole_density_of_states_mass_mₑ": 10, "effective_density_of_valence_states_at_300_K_per_cm3": 8.1e+20, "valence_top_at": "zone-boundary point k = (0.5, 0, −0.5)", "distance_to_the_next_valence_band_eV": 0.0}, "ground_state": {"method": "r²SCAN+rVV10", "program": "dft", "energy_above_hull_meV_per_atom": 233, "magnetic_order": "none"}, "notes_on_the_results": {"notes": ["The conduction band comes within 0.02 eV of its bottom at the zone-boundary point k = (0.5, 0, −0.5) too.", "Electrons, whose edge lies at a point near k = (0.25, 0.24, −0.56): 89 mₑ at 8° from [110], 250 at 7° from [1−1−1] and 530 at 11° from [101], with a harmonic mean of 180. Their band comes within 0.02 eV of that edge at the zone-boundary point k = (0.5, 0, −0.5), where the gap counts as direct. Their density-of-states mass, with all bands and valleys, is 18.3 mₑ. At the edge's own wavevector, the next band lies 0.09 eV higher. Among the states within 0.1 eV of the edge, that vertical distance falls to about 0.06 eV.", "Holes, whose edge lies at the zone-boundary point k = (0.5, 0, −0.5): 11.5 mₑ at 25° from [111], 18.5 at 5° from [10−1] and 110 at 10° from [1−11], with a harmonic mean of 20.0. Their density-of-states mass, with all bands and valleys, is 10.1 mₑ. At the edge's own wavevector, the next band lies 0.11 eV lower. Among the states within 0.1 eV of the edge, that vertical distance falls to zero.", "The remaining notes are on the crystal's structure and ground state.", "Its volume ends 6% smaller than in the measured structure from which it began. The calculation leaves out thermal and zero-point expansion."], "on_the_method": {"known_error": "We have no test on crystals of molecules or on bands as narrow as its electrons' and holes', whose masses depend strongly on the functional, and whose real carriers often hop as small polarons."}}, "run_times": {"this_property": ["r²SCAN+rVV10 single point with band energies, 5 runs (80 atoms, 12 k-points): from 12 s (bands at 1 k-point) to 2.2 min (bands at 320 k-points) on 16 vCPUs (Intel Xeon), summing to 5.5 min.", "BoltzTraP2, band interpolation and Boltzmann transport (80 atoms, 8 bands, 156 irreducible k-points): 3 s on 4 vCPUs (AMD EPYC).", "Together these used 89 vCPU-minutes."]}}